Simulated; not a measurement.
{"formula": "Ag2ZnGeS4", "space_group": "I-4", "property": "point defect", "of": {"defect": "Zn on Ge's site"}, "method": {"name": "HSE06 supercell at one k-point, with the atoms held where r²SCAN left them after a search in PBEsol, and corrected for its size", "program": "VASP 6.6.1, with our DFT code for the band gap and the permittivities, and pydefect 0.10.1 for the correction", "known_error": "This sort of defect wasn't checked systematically, but donors' levels deeper than 0.1 eV were 0.3 eV from measured ones on average, and anion vacancies' 0.5 eV."}, "notes": ["Charges from +4 to −2 were calculated, in a supercell of 48 atoms whose images lie 10.5 Å apart. There, at one mean-value k-point, away from Γ, VASP relaxed 21 defect structures with PBEsol, and then, with r²SCAN, the best at each charge that the defect held. A relaxation stops, often at its first step in the second functional, once it is predicted to gain under 4 meV more in the first or 8 meV in the second, and that gain is counted. One that runs out of steps may have up to 50 meV left. The size correction (after Kumagai and Oba) uses a static permittivity of 9.1 to 9.2 by axis.", "Each charge's spin was chosen at a k-point that splits degenerate levels, and in PBEsol unless another came close there, so a higher one may be the true one. Only the nearest neighbours are listed, so longer bonds may be left out.", "The remaining notes are on the crystal's structure and ground state.", "r²SCAN puts Cu's and Ag's filled d levels too high, so such a compound's gap is typically 0.6 to 1.1 eV too narrow, and can close."], "caution": "Some of these results are doubtful; see the notes after them.", "structure": {"cell": {"a": 5.743, "c": 10.414}, "sites": [["Ag", "2a", 0, 0, 0], ["Ag", "2c", 0, 0.5, 0.25], ["Zn", "2b", 0, 0, 0.5], ["Ge", "2d", 0, 0.5, 0.75], ["S", "8g", 0.2101, 0.2598, 0.6275]], "relaxed_in": "r²SCAN", "starting_structure": "a calculated one from the Materials Project"}, "values": {"host_band_gap_eV": 2.16, "stable_charges": [1, 0, -1, -2], "transition_levels": [{"charges": "+1/0", "above_valence_band_eV": 0.24, "below_conduction_band_eV": 1.92}, {"charges": "0/-1", "above_valence_band_eV": 0.51, "below_conduction_band_eV": 1.65}, {"charges": "-1/-2", "above_valence_band_eV": 0.94, "below_conduction_band_eV": 1.22}]}, "ground_state": {"method": "r²SCAN", "program": "our DFT code", "energy_above_hull_meV_per_atom": 0, "magnetic_order": "none"}, "notes_on_the_results": {"notes": ["VASP then ran HSE06 on four of the defect's structures and on the perfect cell, with the atoms held. Those are the states that were stable in r²SCAN or might become so, and the hybrid hasn't tested any other charge. The valence-band top is the perfect cell's highest level, moved by r²SCAN's step from its k-point to the true top, and the gap of 2.2 eV is HSE06's by our DFT code.", "As the Fermi level rises through the gap, the defect's charge goes from +1 to 0, then −1, then −2. (+1/0) lies 0.24 eV above the valence-band top and 1.92 eV below the conduction-band bottom. (0/−1) lies 0.51 eV above the valence-band top and 1.65 eV below the conduction-band bottom. (−1/−2) lies 0.94 eV above the valence-band top and 1.22 eV below the conduction-band bottom.", "Counting from the valence-band top, the study from r²SCAN's energies, in the same gap, has (0/−1) at 0.75 eV; (−1/−2) at 1.19 eV.", "At a charge of −2, it has 4 S at 2.31 Å, where Ge had 4 S at 2.23 Å. At a charge of −1, with one unpaired electron and 56% of the atoms' spin on four S and two Ag, it has 4 S at 2.31 Å, where Ge had 4 S at 2.23 Å. At a charge of 0, with two unpaired electrons and 55% of the atoms' spin on five S and three Ag, it has 4 S at 2.31 Å, where Ge had 4 S at 2.23 Å. At a charge of +1, with one unpaired electron and 47% of the atoms' spin on three S and two Ag, it has 4 S at 2.20 to 2.48 Å, where Ge had 4 S at 2.23 Å, and lies 0.5 Å off the site, and one S atom has moved 1.1 Å off its site, and two S have formed a bond of 2.10 Å.", "In r²SCAN another spin lay about as low at a charge of 0. The hybrid wasn't run with that spin, so such a charge may be more stable than it seems here."]}, "run_times": {"this_property": ["Our DFT code, r²SCAN single point (8 atoms, 4×4×4 k-mesh): 9 s on 4 vCPUs (Intel Xeon Platinum 8375C).", "Our DFT code, HSE06 single point with band energies (8 atoms, 5×5×5 k-mesh, bands at 2 k-points): 73 s on 16 vCPUs (AMD EPYC).", "Our DFT code, r²SCAN single point with band energies (8 atoms, 5×5×5 k-mesh, bands at 4 k-points): 8 s on 4 vCPUs (AMD EPYC).", "Our DFT code, r²SCAN DFPT Γ-point phonons, permittivity and Born charges with their ground state (8 atoms, 128 k-points, further k-points of its own for the field's response): 2.9 min on 4 vCPUs (Intel Xeon Platinum 8375C).", "pydefect, finite-size charge corrections, 31 runs: 2 to 3 s each on 4 vCPUs, summing to 68 s.", "Its runs, timed or not, include those on the perfect crystal, and the semilocal search for the defect's structures."]}}